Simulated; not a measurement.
{"formula": "Zr2FeZn", "space_group": "P4/mmm", "property": "plasma frequency and Fermi velocity", "method": {"name": "r²SCAN", "program": "The DFT code and BoltzTraP2 26.3.1", "known_error": "In our tests on 28 metals, its plasma frequencies missed the measured ones by 13% in the median and were mostly too high, most of all in the magnets Fe and FeSn, at 1.7 and 2.6 times the measured."}, "notes": ["BoltzTraP2 interpolated the bands from 272 irreducible k-points. The sums over the Fermi surface are at 300 K, without spin–orbit coupling. The plasma frequency is Drude's, unscreened. All electrons are taken to have one mean free path λ, which isn't calculated. Correlations that make electrons heavier are left out.", "These are the figures of the magnetic order that is given, and can change much with that order.", "The remaining notes are on the crystal's structure and ground state.", "r²SCAN puts the magnetic metals Cr, Fe and Co too low in energy beside many of their compounds, so one that has been made can seem unstable, most of all where that element is among its competing phases.", "r²SCAN can give a metal moments that are too large, or that the real one lacks, and can choose the wrong order."], "structure": {"cell": {"a": 4.6, "c": 3.34}, "sites": [["Zr", "2e", 0, 0.5, 0.5], ["Fe", "1a", 0, 0, 0], ["Zn", "1c", 0.5, 0.5, 0]], "relaxed_in": "r²SCAN", "starting_structure": "a calculated one from the Alexandria database"}, "values": {"plasma_frequency_eV": 3.89, "rms_fermi_velocity_1e5_m_per_s": 4.1, "resistivity_times_mean_free_path_1e-16_ohm_m2": 14.5, "lowest_plasma_frequency_eV": 3.52, "highest_plasma_frequency_eV": 4.55, "resistivity_times_mean_free_path_along_best_axis_1e-16_ohm_m2": 10.5, "resistivity_times_mean_free_path_along_worst_axis_1e-16_ohm_m2": 18.0, "spin_polarisation_of_current_percent": 53}, "ground_state": {"method": "r²SCAN", "program": "dft", "energy_above_hull_meV_per_atom": 82, "magnetic_order": "ferrimagnetic"}, "notes_on_the_results": {"notes": ["The plasma frequency is 3.52 eV in the ab plane and 4.55 along c, with a root mean square of 3.89.", "The resistivity times λ is 18.0 × 10⁻¹⁶ Ω m² in the ab plane and 10.5 along c, with a harmonic mean of 14.5.", "The mean plasma frequency is 3.40 eV for the majority spin and 1.89 eV for the minority spin, which add in squares. In these sums the two spins have 0.35 and 0.26 states per eV and atom, with root-mean-square velocities of 4.72 and 3.06 × 10⁵ m/s. With one relaxation time, the current's spin polarisation is 53%, in favour of the majority spin."]}, "run_times": {"this_property": ["r²SCAN single point with band energies, 3 runs (4 atoms, 3,168 k-points, spin-polarised): from 10 s (bands at 110 k-points) to 27 s (bands at 320 k-points) on 16 vCPUs (Intel Xeon), summing to 51 s.", "BoltzTraP2, band interpolation and Boltzmann transport, 2 runs (4 atoms, 10 bands): 7 s (110 irreducible k-points) and 8 s (272 irreducible k-points) on 4 vCPUs (Intel Xeon).", "Together these used 15 vCPU-minutes."]}}